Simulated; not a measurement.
{"subject": "A step of wet etching: the Si–N bond of Si(SiH₃)(NH₂)₂–NHSiH₃, attacked in water by HF₂⁻, with 3 further water molecules", "context": "The cluster is a free molecule that stands for one site of silicon-rich nitride, with no lattice to hold it. The etchant is met in buffered and dilute HF. Clusters and etchants are crossed systematically, so this needn't be a workable etch, and one step's rate isn't a film's etch rate.", "cluster_smiles": "N[Si:1](N)([SiH3])[NH:2][SiH3]", "etchant_smiles": "[F-:3].F", "numbered_atoms": "1 is the centre, 2 leaves it, and 3 or an atom like it attacks. Protons on N, O, S and halogens are free to move, so the names are of the starting forms.", "total_charge": -1, "method": {"search": "A learned potential (OrbMol-v2), with a correction for the solvent that we fitted to DFT, searched at random for the complexes, intermediates and saddles, with protons passing directly or by way of the other molecules. It kept only paths on which the named etchant breaks the named bond, though a water may bind the centre too, and which leave the cluster's other bonds whole. So an attack by another of the molecules, on another bond or on a capping group may be faster. Most of that search ran on a quicker network that we taught to copy the potential, which then refined the lowest. All structures are closed shells, so no path by way of radicals, or of the solid's own electrons and holes, was searched.", "structures_and_vibrations": "B3LYP-D4 in PySCF, in a C-PCM continuum of water with SMD's radii (but at least 2 Å for metals), then converged the lowest candidates, followed each saddle downhill to both its ends by relaxations in short steps, and gave the vibrations, by differences of its forces. Its basis is def2-SVP on H to F, and def2-TZVP on heavier atoms without the main groups' f functions, with diffuse functions on N, chalcogens and halogens. Every structure, vibration and energy here is from DFT or beyond. ", "energies": "Final energies are single points by PySCF, in the def2-TZVPD basis with density fitting, in SMD's continuum of water at 25 °C, with SMD18's radii for Br and I and at least 2 Å for each metal. Elements past Kr have def2's scalar-relativistic core potentials, and there is no other relativity, no spin–orbit coupling and no counterpoise correction. The second continuum is C-PCM, with 1.2 times the van der Waals radii (1.32 Å for H, and at least 2.4 Å for metals) and no surface tensions. The values in a vacuum are on the same structures. There most ions with two or more negative charges don't bind their last electrons, which only the basis holds in. CCSD(T) is a composite estimate of its basis limit in a vacuum, with ωB97M-V's solvation energy added: Hartree–Fock in quadruple zeta, MP2's correlation extrapolated from triple and quadruple zeta (both by PySCF), and Psi4's DLPNO-CCSD(T) less its local MP2 in triple zeta, with its normal cut-offs, but for a tight one on pairs and looser ones on triples. The bases are jun-cc-pV(n+d)Z for H, B to F and Al to Cl, cc-pwCVnZ for the d block, and aug-cc-pwCVnZ less its highest diffuse shell for the heavier p block, with core potentials from Cu on. The d block's outer cores and the heavier p block's d shells are correlated, and other cores are frozen. On 14 small reactions of ours, the local approximation was 0.014 eV (0.6% of their mean size) from canonical CCSD(T) on average, and at most 0.04 eV (3%), and bound every complex a little too weakly.", "charges_and_bond_orders": "Charges, Wiberg's bond orders (both in intrinsic atomic orbitals) and frontier levels are ωB97M-V's in SMD. Atoms are numbered by their lines in that point's own structure, and angles are in degrees.", "free_energies": "A free energy adds to each method's energy the zero-point and thermal terms of a rigid rotor and harmonic oscillator, with Grimme's free-rotor entropy for soft modes, at 1 mol/L. Each state is the lowest arrangement that was found for it, with no symmetry number or entropy of conformers, so values are for one bond. Changes of conformer and of hydrogen bonds, the moves of protons away from an intermediate's centre or within the reactants' and products' complexes, and a metal's uptake of water are all taken to be fast.", "barriers_and_rates": "The barrier is the largest rise in free energy along the path, from the separate reactants, their complex, or any intermediate that is reached before that rise's top. B3LYP-D4, with estimated thermal terms, judges which minima off the path are so reached. But where such a minimum seemed deep enough to raise the barrier, and its way in lay within about 30 kJ/mol of that top, ωB97M-V at 25 °C settles it for all methods. Every method's barrier is along the path that is lowest by ωB97M-V, which needn't be its own lowest. Rates are Eyring's, with no tunnelling or recrossing. The continuum is that of pure water at 25 °C at every temperature, which is a rough stand-in for a hot or concentrated bath, and its own entropy is counted in the energy. Bringing molecules together costs a gas's entropy here, so a barrier from the separate reactants probably grows too fast with temperature, by roughly 15 kJ/mol in 100 K, and these rates give no reliable activation energy."}, "known_errors": "These calculations missed their check against measurements, in every method. On 31 measured rates of molecules in water, ωB97M-V's barriers are 13 kJ/mol (17%) off on average, which is over a hundredfold in rate. It orders 49 of 53 clearly different pairs of molecules' rates rightly, but its differences are about as far off as the measured ones are large. Against 19 etch rates of Si, Ge and their compounds, each taken as one site's barrier, it's 27 kJ/mol (30%) off, and orders only 16 of 21 clear pairs rightly, so it doesn't predict selectivities. Its 22 activation energies are 30 kJ/mol (51%) too low on average. No molecule tested an oxidation, fluoride's attack on Si, or any bond of Si or Ge but Si–O, and nothing tested HfO₂, ZrO₂, a low-k film or any III–V compound but AlN. For Si–N bonds, ωB97M-V's barriers are 38 kJ/mol (40%) too low on average against six etch rates of silicon nitride, and they wrongly make it faster than silica in dilute HF. In our own tests, three new searches in place of the one, with an earlier and less thorough way of following them up, moved 102 barriers by 4 kJ/mol (6%) on average, 13 of them by over 10, and by at most 26. Converging and vibrating the structures again in a triple-zeta basis on every atom moved 21 smaller cases' barriers by 1.2 kJ/mol (1.4%) on average, and by at most 4. The forces leave out the grid's response. Adding it, on a finer grid, moved 34 structures' free energies by 0.3 kJ/mol on average (0.4% of a typical barrier), and by at most 3.", "separate_reactants": {"about": "The zero of every level is the cluster alone at 1 mol/L, and the etchant together with its waters at 1 mol/L, each in the continuum. The etchant's waters are arranged as in a further search, for forms with fewer hydrogen bonds, whose softer vibrations lower the free energy. ", "cluster": {"centre": "Si2", "centre's_charge": 1.38, "centre's_neighbours": [{"atoms": "Si2–N5", "group": "NH(Si), which leaves", "length_ang": 1.729, "bond_order": 0.77, "charge": -1.19, "hydrogen_bonds_accepted": 0}, {"atoms": "Si2–N1", "group": "NH₂", "length_ang": 1.723, "bond_order": 0.83, "charge": -1.04, "hydrogen_bonds_accepted": 0, "angle_from_the_leaving_atom": 106}, {"atoms": "Si2–N3", "group": "NH₂", "length_ang": 1.726, "bond_order": 0.81, "charge": -1.04, "hydrogen_bonds_accepted": 0, "angle_from_the_leaving_atom": 103}, {"atoms": "Si2–Si4", "group": "SiH₃", "length_ang": 2.352, "bond_order": 0.91, "charge": 0.29, "angle_from_the_leaving_atom": 114}], "highest_filled_eV": -9.149, "lowest_empty_eV": 0.913}, "etchant_with_its_waters": {"molecules": "HF₂⁻ + 3 H₂O", "highest_filled_eV": -11.33, "imaginary_modes_counted_as_real_per_cm": ["52i"]}}, "mechanism": "associative: the centre takes a new group, and the bond breaks afterwards", "lowest_path_found": [{"point": "the reactants' complex", "molecules": "Si₃H₁₂N₃⁺ + 2 F⁻ + 3 H₂O", "free_energy_at_25_C_kJ_per_mol": {"ωB97M-V": 39.8, "PBE0-D3(BJ)": 30.4, "r²SCAN-D4": 25.4, "LC-ωPBE-D3(BJ)": 36.4, "ωB97M-V in C-PCM": 50.1}, "energy_without_thermal_terms_by_ωB97M-V_kJ_per_mol": -49.5, "centre": "Si2", "centre's_charge": 1.38, "centre's_neighbours": [{"atoms": "Si2–N5", "group": "NH(Si), which leaves", "length_ang": 1.701, "bond_order": 0.86, "charge": -1.18, "hydrogen_bonds_accepted": 0}, {"atoms": "Si2–N1", "group": "NH₃", "length_ang": 1.823, "bond_order": 0.61, "charge": -0.83, "hydrogen_bonds_accepted": 0, "angle_from_the_leaving_atom": 109}, {"atoms": "Si2–N3", "group": "NH₂", "length_ang": 1.723, "bond_order": 0.83, "charge": -1.01, "hydrogen_bonds_accepted": 1, "angle_from_the_leaving_atom": 109}, {"atoms": "Si2–Si4", "group": "SiH₃", "length_ang": 2.347, "bond_order": 0.92, "charge": 0.34, "angle_from_the_leaving_atom": 112}]}, {"point": "saddle 1", "what": "Between the two ends of its descents, Si2–F7 forms.", "unstable_mode_per_cm": "58i", "that_mode_mostly_changes": ["Si2–F7"], "free_energy_at_25_C_kJ_per_mol": {"ωB97M-V": 41.6, "PBE0-D3(BJ)": 42.0, "r²SCAN-D4": 32.3, "LC-ωPBE-D3(BJ)": 41.4, "ωB97M-V in C-PCM": 57.0}, "energy_without_thermal_terms_by_ωB97M-V_kJ_per_mol": -47.7, "centre": "Si2", "centre's_charge": 1.36, "centre's_neighbours": [{"atoms": "Si2–N5", "group": "NH(Si), which leaves", "length_ang": 1.705, "bond_order": 0.87, "charge": -1.16, "hydrogen_bonds_accepted": 0}, {"atoms": "Si2–N1", "group": "NH₃", "length_ang": 1.837, "bond_order": 0.59, "charge": -0.8, "hydrogen_bonds_accepted": 0, "angle_from_the_leaving_atom": 113}, {"atoms": "Si2–N3", "group": "NH₂", "length_ang": 1.734, "bond_order": 0.81, "charge": -1.01, "hydrogen_bonds_accepted": 1, "angle_from_the_leaving_atom": 105}, {"atoms": "Si2–Si4", "group": "SiH₃", "length_ang": 2.344, "bond_order": 0.92, "charge": 0.35, "angle_from_the_leaving_atom": 115}, {"atoms": "Si2–F7", "group": "F", "length_ang": 2.791, "bond_order": 0.05, "charge": -0.7, "hydrogen_bonds_accepted": 2, "angle_from_the_leaving_atom": 77}]}, {"point": "intermediate 1", "what": "an adduct", "molecules": "Si₃H₁₂N₃F + F⁻ + 3 H₂O", "free_energy_at_25_C_kJ_per_mol": {"ωB97M-V": -24.2, "PBE0-D3(BJ)": -20.7, "r²SCAN-D4": -32.8, "LC-ωPBE-D3(BJ)": -19.9, "ωB97M-V in C-PCM": -14.4}, "energy_without_thermal_terms_by_ωB97M-V_kJ_per_mol": -114.4, "centre": "Si2", "centre's_charge": 1.43, "centre's_neighbours": [{"atoms": "Si2–N5", "group": "NH(Si), which leaves", "length_ang": 1.738, "bond_order": 0.77, "charge": -1.18, "hydrogen_bonds_accepted": 0}, {"atoms": "Si2–N1", "group": "NH₃", "length_ang": 2.023, "bond_order": 0.42, "charge": -0.78, "hydrogen_bonds_accepted": 0, "angle_from_the_leaving_atom": 89}, {"atoms": "Si2–N3", "group": "NH₂", "length_ang": 1.75, "bond_order": 0.76, "charge": -1.0, "hydrogen_bonds_accepted": 1, "angle_from_the_leaving_atom": 121}, {"atoms": "Si2–Si4", "group": "SiH₃", "length_ang": 2.357, "bond_order": 0.88, "charge": 0.28, "angle_from_the_leaving_atom": 119}, {"atoms": "Si2–F8", "group": "F", "length_ang": 1.75, "bond_order": 0.44, "charge": -0.65, "hydrogen_bonds_accepted": 0, "angle_from_the_leaving_atom": 90}]}, {"point": "saddle 2", "what": "Between the two ends of its descents, Si2–F7 forms.", "unstable_mode_per_cm": "127i", "that_mode_mostly_changes": ["Si2–F7"], "free_energy_at_25_C_kJ_per_mol": {"ωB97M-V": 33.6, "PBE0-D3(BJ)": 45.0, "r²SCAN-D4": 27.6, "LC-ωPBE-D3(BJ)": 45.1, "ωB97M-V in C-PCM": 40.7}, "energy_without_thermal_terms_by_ωB97M-V_kJ_per_mol": -53.1, "centre": "Si2", "centre's_charge": 1.45, "centre's_neighbours": [{"atoms": "Si2–N5", "group": "NH(Si), which leaves", "length_ang": 1.78, "bond_order": 0.67, "charge": -1.19, "hydrogen_bonds_accepted": 0}, {"atoms": "Si2–N1", "group": "NH₃", "length_ang": 2.038, "bond_order": 0.4, "charge": -0.76, "hydrogen_bonds_accepted": 0, "angle_from_the_leaving_atom": 91}, {"atoms": "Si2–N3", "group": "NH₂", "length_ang": 1.809, "bond_order": 0.68, "charge": -0.96, "hydrogen_bonds_accepted": 1, "angle_from_the_leaving_atom": 101}, {"atoms": "Si2–Si4", "group": "SiH₃", "length_ang": 2.365, "bond_order": 0.86, "charge": 0.28, "angle_from_the_leaving_atom": 106}, {"atoms": "Si2–F7", "group": "F", "length_ang": 2.219, "bond_order": 0.2, "charge": -0.65, "hydrogen_bonds_accepted": 2, "angle_from_the_leaving_atom": 175}, {"atoms": "Si2–F8", "group": "F", "length_ang": 1.749, "bond_order": 0.45, "charge": -0.65, "hydrogen_bonds_accepted": 0, "angle_from_the_leaving_atom": 93}]}, {"point": "intermediate 2", "what": "an adduct", "molecules": "Si₃H₁₂N₃F₂⁻ + 3 H₂O", "free_energy_at_25_C_kJ_per_mol": {"ωB97M-V": 7.9, "PBE0-D3(BJ)": 16.7, "r²SCAN-D4": -2.5, "LC-ωPBE-D3(BJ)": 19.9, "ωB97M-V in C-PCM": 15.4}, "energy_without_thermal_terms_by_ωB97M-V_kJ_per_mol": -88.3, "centre": "Si2", "centre's_charge": 1.51, "centre's_neighbours": [{"atoms": "Si2–N5", "group": "NH(Si), which leaves", "length_ang": 1.848, "bond_order": 0.59, "charge": -1.16, "hydrogen_bonds_accepted": 1}, {"atoms": "Si2–N1", "group": "NH₂", "length_ang": 1.843, "bond_order": 0.61, "charge": -0.97, "hydrogen_bonds_accepted": 1, "angle_from_the_leaving_atom": 92}, {"atoms": "Si2–N3", "group": "NH₃", "length_ang": 2.02, "bond_order": 0.4, "charge": -0.74, "hydrogen_bonds_accepted": 0, "angle_from_the_leaving_atom": 88}, {"atoms": "Si2–Si4", "group": "SiH₃", "length_ang": 2.418, "bond_order": 0.79, "charge": 0.18, "angle_from_the_leaving_atom": 98}, {"atoms": "Si2–F7", "group": "F", "length_ang": 1.78, "bond_order": 0.43, "charge": -0.64, "hydrogen_bonds_accepted": 1, "angle_from_the_leaving_atom": 172}, {"atoms": "Si2–F8", "group": "F", "length_ang": 1.763, "bond_order": 0.44, "charge": -0.65, "hydrogen_bonds_accepted": 0, "angle_from_the_leaving_atom": 91}], "imaginary_modes_counted_as_real_per_cm": ["24i"]}, {"point": "saddle 3", "what": "Between the two ends of its descents, H19 moves from O11 to N5.", "unstable_mode_per_cm": "899i", "that_mode_mostly_changes": ["O11–H19", "N5–H19"], "free_energy_at_25_C_kJ_per_mol": {"ωB97M-V": 33.9, "PBE0-D3(BJ)": 33.8, "r²SCAN-D4": 15.3, "LC-ωPBE-D3(BJ)": 38.6, "ωB97M-V in C-PCM": 37.4}, "energy_without_thermal_terms_by_ωB97M-V_kJ_per_mol": -56.9, "centre": "Si2", "centre's_charge": 1.51, "centre's_neighbours": [{"atoms": "Si2–N5", "group": "NH₂(Si), which leaves", "length_ang": 1.936, "bond_order": 0.5, "charge": -1.03, "hydrogen_bonds_accepted": 0}, {"atoms": "Si2–N1", "group": "NH₂", "length_ang": 1.837, "bond_order": 0.63, "charge": -0.98, "hydrogen_bonds_accepted": 1, "angle_from_the_leaving_atom": 90}, {"atoms": "Si2–N3", "group": "NH₃", "length_ang": 1.992, "bond_order": 0.42, "charge": -0.76, "hydrogen_bonds_accepted": 0, "angle_from_the_leaving_atom": 88}, {"atoms": "Si2–Si4", "group": "SiH₃", "length_ang": 2.405, "bond_order": 0.81, "charge": 0.2, "angle_from_the_leaving_atom": 96}, {"atoms": "Si2–F7", "group": "F", "length_ang": 1.742, "bond_order": 0.47, "charge": -0.66, "hydrogen_bonds_accepted": 0, "angle_from_the_leaving_atom": 173}, {"atoms": "Si2–F8", "group": "F", "length_ang": 1.756, "bond_order": 0.44, "charge": -0.64, "hydrogen_bonds_accepted": 0, "angle_from_the_leaving_atom": 88}], "other_changing_bonds": [{"atoms": "N5–H19", "length_ang": 1.231, "bond_order": 0.5}, {"atoms": "O11–H19", "length_ang": 1.296, "bond_order": 0.36}]}, {"point": "intermediate 3", "what": "an adduct", "molecules": "Si₃H₁₃N₃F₂ + OH⁻ + 2 H₂O", "free_energy_at_25_C_kJ_per_mol": {"ωB97M-V": 33.0, "PBE0-D3(BJ)": 35.9, "r²SCAN-D4": 19.6, "LC-ωPBE-D3(BJ)": 38.8, "ωB97M-V in C-PCM": 38.3}, "energy_without_thermal_terms_by_ωB97M-V_kJ_per_mol": -62.7, "centre": "Si2", "centre's_charge": 1.51, "centre's_neighbours": [{"atoms": "Si2–N5", "group": "NH₂(Si), which leaves", "length_ang": 2.004, "bond_order": 0.43, "charge": -0.96, "hydrogen_bonds_accepted": 0}, {"atoms": "Si2–N1", "group": "NH₂", "length_ang": 1.834, "bond_order": 0.63, "charge": -0.99, "hydrogen_bonds_accepted": 1, "angle_from_the_leaving_atom": 89}, {"atoms": "Si2–N3", "group": "NH₃", "length_ang": 1.964, "bond_order": 0.45, "charge": -0.77, "hydrogen_bonds_accepted": 0, "angle_from_the_leaving_atom": 86}, {"atoms": "Si2–Si4", "group": "SiH₃", "length_ang": 2.402, "bond_order": 0.82, "charge": 0.21, "angle_from_the_leaving_atom": 94}, {"atoms": "Si2–F7", "group": "F", "length_ang": 1.729, "bond_order": 0.48, "charge": -0.65, "hydrogen_bonds_accepted": 0, "angle_from_the_leaving_atom": 173}, {"atoms": "Si2–F8", "group": "F", "length_ang": 1.751, "bond_order": 0.45, "charge": -0.64, "hydrogen_bonds_accepted": 0, "angle_from_the_leaving_atom": 86}]}, {"point": "saddle 4", "what": "Between the two ends of its descents, H23 moves from N3 to O11.", "unstable_mode_per_cm": "951i", "that_mode_mostly_changes": ["N3–H23", "O11–H23"], "free_energy_at_25_C_kJ_per_mol": {"ωB97M-V": 41.8, "PBE0-D3(BJ)": 43.3, "r²SCAN-D4": 25.5, "LC-ωPBE-D3(BJ)": 48.6, "ωB97M-V in C-PCM": 43.7}, "energy_without_thermal_terms_by_ωB97M-V_kJ_per_mol": -44.5, "centre": "Si2", "centre's_charge": 1.51, "centre's_neighbours": [{"atoms": "Si2–N5", "group": "NH₂(Si), which leaves", "length_ang": 2.085, "bond_order": 0.37, "charge": -0.94, "hydrogen_bonds_accepted": 0}, {"atoms": "Si2–N1", "group": "NH₂", "length_ang": 1.842, "bond_order": 0.62, "charge": -0.98, "hydrogen_bonds_accepted": 1, "angle_from_the_leaving_atom": 89}, {"atoms": "Si2–N3", "group": "NH₂", "length_ang": 1.874, "bond_order": 0.56, "charge": -0.89, "hydrogen_bonds_accepted": 1, "angle_from_the_leaving_atom": 86}, {"atoms": "Si2–Si4", "group": "SiH₃", "length_ang": 2.419, "bond_order": 0.8, "charge": 0.19, "angle_from_the_leaving_atom": 90}, {"atoms": "Si2–F7", "group": "F", "length_ang": 1.735, "bond_order": 0.47, "charge": -0.66, "hydrogen_bonds_accepted": 0, "angle_from_the_leaving_atom": 175}, {"atoms": "Si2–F8", "group": "F", "length_ang": 1.762, "bond_order": 0.44, "charge": -0.65, "hydrogen_bonds_accepted": 0, "angle_from_the_leaving_atom": 85}], "other_changing_bonds": [{"atoms": "N3–H23", "length_ang": 1.332, "bond_order": 0.41}, {"atoms": "O11–H23", "length_ang": 1.187, "bond_order": 0.46}]}, {"point": "intermediate 4", "what": "an adduct", "molecules": "Si₃H₁₂N₃F₂⁻ + 3 H₂O", "free_energy_at_25_C_kJ_per_mol": {"ωB97M-V": 39.3, "PBE0-D3(BJ)": 45.5, "r²SCAN-D4": 28.8, "LC-ωPBE-D3(BJ)": 51.2, "ωB97M-V in C-PCM": 43.2}, "energy_without_thermal_terms_by_ωB97M-V_kJ_per_mol": -56.6, "centre": "Si2", "centre's_charge": 1.53, "centre's_neighbours": [{"atoms": "Si2–N5", "group": "NH₂(Si), which leaves", "length_ang": 2.066, "bond_order": 0.36, "charge": -0.91, "hydrogen_bonds_accepted": 0}, {"atoms": "Si2–N1", "group": "NH₂", "length_ang": 1.843, "bond_order": 0.61, "charge": -0.98, "hydrogen_bonds_accepted": 1, "angle_from_the_leaving_atom": 89}, {"atoms": "Si2–N3", "group": "NH₂", "length_ang": 1.845, "bond_order": 0.61, "charge": -0.98, "hydrogen_bonds_accepted": 1, "angle_from_the_leaving_atom": 88}, {"atoms": "Si2–Si4", "group": "SiH₃", "length_ang": 2.421, "bond_order": 0.78, "charge": 0.17, "angle_from_the_leaving_atom": 173}, {"atoms": "Si2–F7", "group": "F", "length_ang": 1.749, "bond_order": 0.46, "charge": -0.66, "hydrogen_bonds_accepted": 0, "angle_from_the_leaving_atom": 83}, {"atoms": "Si2–F8", "group": "F", "length_ang": 1.76, "bond_order": 0.45, "charge": -0.64, "hydrogen_bonds_accepted": 0, "angle_from_the_leaving_atom": 83}]}, {"point": "saddle 5", "what": "Between the two ends of its descents, Si2–N5 breaks.", "unstable_mode_per_cm": "79i", "that_mode_mostly_changes": ["Si2–N5"], "free_energy_at_25_C_kJ_per_mol": {"ωB97M-V": 43.6, "PBE0-D3(BJ)": 53.3, "r²SCAN-D4": 37.3, "LC-ωPBE-D3(BJ)": 58.9, "ωB97M-V in C-PCM": 45.5}, "energy_without_thermal_terms_by_ωB97M-V_kJ_per_mol": -47.9, "centre": "Si2", "centre's_charge": 1.53, "centre's_neighbours": [{"atoms": "Si2–N5", "group": "NH₂(Si), which leaves", "length_ang": 2.619, "bond_order": 0.14, "charge": -0.98, "hydrogen_bonds_accepted": 0}, {"atoms": "Si2–N1", "group": "NH₂", "length_ang": 1.826, "bond_order": 0.64, "charge": -0.99, "hydrogen_bonds_accepted": 1, "angle_from_the_leaving_atom": 87}, {"atoms": "Si2–N3", "group": "NH₂", "length_ang": 1.808, "bond_order": 0.67, "charge": -0.97, "hydrogen_bonds_accepted": 1, "angle_from_the_leaving_atom": 82}, {"atoms": "Si2–Si4", "group": "SiH₃", "length_ang": 2.4, "bond_order": 0.83, "charge": 0.23, "angle_from_the_leaving_atom": 82}, {"atoms": "Si2–F7", "group": "F", "length_ang": 1.705, "bond_order": 0.51, "charge": -0.65, "hydrogen_bonds_accepted": 0, "angle_from_the_leaving_atom": 174}, {"atoms": "Si2–F8", "group": "F", "length_ang": 1.754, "bond_order": 0.45, "charge": -0.65, "hydrogen_bonds_accepted": 0, "angle_from_the_leaving_atom": 81}]}, {"point": "the products' complex", "molecules": "Si₂H₉N₂OF + SiH₅N + F⁻ + 2 H₂O", "free_energy_at_25_C_kJ_per_mol": {"ωB97M-V": -32.5, "PBE0-D3(BJ)": -29.6, "r²SCAN-D4": -42.8, "LC-ωPBE-D3(BJ)": -27.9, "ωB97M-V in C-PCM": -28.9}, "energy_without_thermal_terms_by_ωB97M-V_kJ_per_mol": -119.9, "centre": "Si2", "centre's_charge": 1.49, "centre's_neighbours": [{"atoms": "Si2–N5", "group": "NH₂(Si), which leaves", "length_ang": 4.13, "bond_order": 0, "charge": -1.04, "hydrogen_bonds_accepted": 1}, {"atoms": "Si2–N1", "group": "NH₂", "length_ang": 1.75, "bond_order": 0.75, "charge": -1.0, "hydrogen_bonds_accepted": 1}, {"atoms": "Si2–N3", "group": "NH₃", "length_ang": 2.031, "bond_order": 0.41, "charge": -0.78, "hydrogen_bonds_accepted": 0}, {"atoms": "Si2–Si4", "group": "SiH₃", "length_ang": 2.361, "bond_order": 0.87, "charge": 0.25}, {"atoms": "Si2–F7", "group": "F", "length_ang": 1.734, "bond_order": 0.46, "charge": -0.66, "hydrogen_bonds_accepted": 0}, {"atoms": "Si2–O11", "group": "OH", "length_ang": 1.661, "bond_order": 0.75, "charge": -0.95, "hydrogen_bonds_accepted": 0}]}], "another_path": {"mechanism": "associative: the centre takes a new group, and the bond breaks afterwards", "points": ["the reactants' complex", "saddle 1", "intermediate 1", {"point": "saddle 6", "what": "Between the two ends of its descents, H19 moves from O10 to N5.", "unstable_mode_per_cm": "899i", "that_mode_mostly_changes": ["O10–H19", "N5–H19"], "free_energy_at_25_C_kJ_per_mol": {"ωB97M-V": 56.5, "PBE0-D3(BJ)": 49.1, "r²SCAN-D4": 37.0, "LC-ωPBE-D3(BJ)": 53.8, "ωB97M-V in C-PCM": 58.8}, "energy_without_thermal_terms_by_ωB97M-V_kJ_per_mol": -28.9, "note": "By ωB97M-V, with the thermal terms, it lies under a neighbouring minimum, and so is no barrier from that side.", "centre": "Si2", "centre's_charge": 1.43, "centre's_neighbours": [{"atoms": "Si2–N5", "group": "NH₂(Si), which leaves", "length_ang": 1.926, "bond_order": 0.51, "charge": -1.06, "hydrogen_bonds_accepted": 0}, {"atoms": "Si2–N1", "group": "NH₃", "length_ang": 1.869, "bond_order": 0.56, "charge": -0.8, "hydrogen_bonds_accepted": 0, "angle_from_the_leaving_atom": 88}, {"atoms": "Si2–N3", "group": "NH₂", "length_ang": 1.715, "bond_order": 0.86, "charge": -1.02, "hydrogen_bonds_accepted": 0, "angle_from_the_leaving_atom": 93}, {"atoms": "Si2–Si4", "group": "SiH₃", "length_ang": 2.361, "bond_order": 0.89, "charge": 0.28, "angle_from_the_leaving_atom": 94}, {"atoms": "Si2–F7", "group": "F", "length_ang": 1.755, "bond_order": 0.44, "charge": -0.66, "hydrogen_bonds_accepted": 0, "angle_from_the_leaving_atom": 175}], "other_changing_bonds": [{"atoms": "N5–H19", "length_ang": 1.23, "bond_order": 0.5}, {"atoms": "O10–H19", "length_ang": 1.298, "bond_order": 0.36}]}, {"point": "intermediate 5", "what": "an adduct", "molecules": "Si₃H₁₃N₃F⁺ + F⁻ + OH⁻ + 2 H₂O", "free_energy_at_25_C_kJ_per_mol": {"ωB97M-V": 60.5, "PBE0-D3(BJ)": 55.8, "r²SCAN-D4": 45.2, "LC-ωPBE-D3(BJ)": 59.1, "ωB97M-V in C-PCM": 65.4}, "energy_without_thermal_terms_by_ωB97M-V_kJ_per_mol": -33.1, "centre": "Si2", "centre's_charge": 1.43, "centre's_neighbours": [{"atoms": "Si2–N5", "group": "NH₂(Si), which leaves", "length_ang": 2.02, "bond_order": 0.43, "charge": -0.98, "hydrogen_bonds_accepted": 0}, {"atoms": "Si2–N1", "group": "NH₃", "length_ang": 1.841, "bond_order": 0.59, "charge": -0.82, "hydrogen_bonds_accepted": 0, "angle_from_the_leaving_atom": 86}, {"atoms": "Si2–N3", "group": "NH₂", "length_ang": 1.713, "bond_order": 0.85, "charge": -1.02, "hydrogen_bonds_accepted": 0, "angle_from_the_leaving_atom": 90}, {"atoms": "Si2–Si4", "group": "SiH₃", "length_ang": 2.355, "bond_order": 0.9, "charge": 0.29, "angle_from_the_leaving_atom": 93}, {"atoms": "Si2–F7", "group": "F", "length_ang": 1.731, "bond_order": 0.47, "charge": -0.65, "hydrogen_bonds_accepted": 0, "angle_from_the_leaving_atom": 177}]}, {"point": "saddle 7", "what": "Between the two ends of its descents, H24 moves from N1 to O9.", "unstable_mode_per_cm": "631i", "that_mode_mostly_changes": ["O9–H24", "N1–H24"], "free_energy_at_25_C_kJ_per_mol": {"ωB97M-V": 53.9, "PBE0-D3(BJ)": 47.9, "r²SCAN-D4": 36.2, "LC-ωPBE-D3(BJ)": 51.9, "ωB97M-V in C-PCM": 57.4}, "energy_without_thermal_terms_by_ωB97M-V_kJ_per_mol": -31.9, "note": "By ωB97M-V, with the thermal terms, it lies under a neighbouring minimum, and so is no barrier from that side.", "centre": "Si2", "centre's_charge": 1.43, "centre's_neighbours": [{"atoms": "Si2–N5", "group": "NH₂(Si), which leaves", "length_ang": 2.031, "bond_order": 0.42, "charge": -0.98, "hydrogen_bonds_accepted": 0}, {"atoms": "Si2–N1", "group": "NH₃", "length_ang": 1.816, "bond_order": 0.62, "charge": -0.87, "hydrogen_bonds_accepted": 0, "angle_from_the_leaving_atom": 87}, {"atoms": "Si2–N3", "group": "NH₂", "length_ang": 1.718, "bond_order": 0.84, "charge": -1.02, "hydrogen_bonds_accepted": 0, "angle_from_the_leaving_atom": 89}, {"atoms": "Si2–Si4", "group": "SiH₃", "length_ang": 2.356, "bond_order": 0.9, "charge": 0.29, "angle_from_the_leaving_atom": 93}, {"atoms": "Si2–F7", "group": "F", "length_ang": 1.735, "bond_order": 0.46, "charge": -0.66, "hydrogen_bonds_accepted": 0, "angle_from_the_leaving_atom": 178}], "other_changing_bonds": [{"atoms": "N1–H24", "length_ang": 1.2, "bond_order": 0.53}, {"atoms": "O9–H24", "length_ang": 1.331, "bond_order": 0.34}]}, {"point": "intermediate 6", "what": "an adduct", "molecules": "Si₃H₁₂N₃F + F⁻ + 3 H₂O", "free_energy_at_25_C_kJ_per_mol": {"ωB97M-V": 8.3, "PBE0-D3(BJ)": 12.7, "r²SCAN-D4": 4.5, "LC-ωPBE-D3(BJ)": 10.7, "ωB97M-V in C-PCM": 22.4}, "energy_without_thermal_terms_by_ωB97M-V_kJ_per_mol": -78.9, "centre": "Si2", "centre's_charge": 1.44, "centre's_neighbours": [{"atoms": "Si2–N5", "group": "NH₂(Si), which leaves", "length_ang": 2.088, "bond_order": 0.37, "charge": -0.96, "hydrogen_bonds_accepted": 0}, {"atoms": "Si2–N1", "group": "NH₂", "length_ang": 1.731, "bond_order": 0.8, "charge": -1.03, "hydrogen_bonds_accepted": 0, "angle_from_the_leaving_atom": 88}, {"atoms": "Si2–N3", "group": "NH₂", "length_ang": 1.75, "bond_order": 0.75, "charge": -1.01, "hydrogen_bonds_accepted": 1, "angle_from_the_leaving_atom": 88}, {"atoms": "Si2–Si4", "group": "SiH₃", "length_ang": 2.361, "bond_order": 0.88, "charge": 0.26, "angle_from_the_leaving_atom": 91}, {"atoms": "Si2–F7", "group": "F", "length_ang": 1.733, "bond_order": 0.46, "charge": -0.66, "hydrogen_bonds_accepted": 0, "angle_from_the_leaving_atom": 179}], "imaginary_modes_counted_as_real_per_cm": ["48i"]}, {"point": "saddle 8", "what": "Between the two ends of its descents, Si2–N5 breaks.", "unstable_mode_per_cm": "102i", "that_mode_mostly_changes": ["Si2–N5"], "free_energy_at_25_C_kJ_per_mol": {"ωB97M-V": 8.7, "PBE0-D3(BJ)": 14.5, "r²SCAN-D4": 4.9, "LC-ωPBE-D3(BJ)": 15.1, "ωB97M-V in C-PCM": 21.2}, "energy_without_thermal_terms_by_ωB97M-V_kJ_per_mol": -64.6, "centre": "Si2", "centre's_charge": 1.47, "centre's_neighbours": [{"atoms": "Si2–N5", "group": "NH₂(Si), which leaves", "length_ang": 2.709, "bond_order": 0.13, "charge": -1.01, "hydrogen_bonds_accepted": 0}, {"atoms": "Si2–N1", "group": "NH₂", "length_ang": 1.71, "bond_order": 0.83, "charge": -1.04, "hydrogen_bonds_accepted": 0, "angle_from_the_leaving_atom": 83}, {"atoms": "Si2–N3", "group": "NH₂", "length_ang": 1.736, "bond_order": 0.77, "charge": -1.01, "hydrogen_bonds_accepted": 1, "angle_from_the_leaving_atom": 81}, {"atoms": "Si2–Si4", "group": "SiH₃", "length_ang": 2.342, "bond_order": 0.91, "charge": 0.3, "angle_from_the_leaving_atom": 77}, {"atoms": "Si2–F7", "group": "F", "length_ang": 1.664, "bond_order": 0.56, "charge": -0.62, "hydrogen_bonds_accepted": 0, "angle_from_the_leaving_atom": 178}], "other_imaginary_modes_counted_as_real_per_cm": ["18i"]}, "the products' complex"]}, "net_reaction": {"about": "That bond's reaction with the neutral reagent, between separate molecules in the continuum with no explicit water, each at 1 mol/L but for water, which is pure. Against eight measured equilibria, ωB97M-V's net reactions are 28 kJ/mol (109%) too favourable for the four in which HF replaces a borate's OH, and 6 (47%) off on average for the rest. Against the NBS tables (Wagman et al., J. Phys. Chem. Ref. Data 11, Suppl. 2, 1982), ωB97M-V in SMD hydrates a lone HF 14 kJ/mol (43%) too weakly, and a water 4 kJ/mol (16%) too strongly, which by itself makes the side with HF too high.", "smiles": "F + N[Si](N)([SiH3])N[SiH3] >> N[SiH3] + N[Si](N)(F)[SiH3]", "free_energy_at_25_C_kJ_per_mol": {"ωB97M-V": -82.6, "PBE0-D3(BJ)": -77.0, "r²SCAN-D4": -87.1, "LC-ωPBE-D3(BJ)": -77.0, "CCSD(T)": -79.5, "ωB97M-V in C-PCM": -83.4}, "energy_without_thermal_terms_by_ωB97M-V_kJ_per_mol": -75.5}, "other_saddles_or_held_points": {"about": "These are the structures' own B3LYP-D4 energies, with no thermal terms, above the reactants' complex. None is on the paths above.", "list": [{"between": ["the products' complex", "intermediate 3"], "is_a_saddle": true, "energy_kJ_per_mol": 46.6, "changing_bonds_ang": ["Si–N 2.45"]}, {"between": ["the reactants' complex", "intermediate 6"], "is_a_saddle": true, "energy_kJ_per_mol": 48.5, "changing_bonds_ang": ["Si–F 2.21"]}]}, "starts_in_the_search": 9890, "series": ["Si–NHSiH₃, with NH₂ or SiH₃ on the centre, in which what changes is the number of SiH₃ groups on the centre", "Si(SiH₃)(NH₂)₂–NHSiH₃ with each etchant"], "structures_ang": {"the separate cluster": ["N -1.863 0.759 1.102", "Si -0.339 0.239 0.487", "N 1.097 1.177 0.689", "Si 0.111 -1.832 1.507", "N -0.532 0.161 -1.229", "Si 0.711 0.241 -2.428", "H -2.314 1.584 0.705", "H -2.051 0.699 2.101", "H 1.603 1.142 1.572", "H 1.153 2.115 0.291", "H 0.296 -1.729 2.983", "H -1.001 -2.795 1.269", "H 1.352 -2.442 0.951", "H -1.458 -0.099 -1.568", "H 1.833 -0.691 -2.141", "H 0.105 -0.131 -3.733", "H 1.297 1.601 -2.558"], "the reactants' complex": ["N 1.177 -0.593 -0.860", "Si 0.482 -0.559 0.825", "N -0.103 -2.162 1.067", "Si 2.221 0.133 2.241", "N -0.825 0.531 0.858", "Si -2.540 0.309 0.739", "F 1.582 1.939 -1.500", "F -0.623 -1.124 -2.720", "O -0.643 1.527 -2.954", "O -1.845 -2.872 -1.205", "O 0.426 3.221 0.421", "H 1.458 0.395 -1.137", "H 2.001 -1.198 -0.959", "H -0.625 -2.332 1.929", "H 0.573 -2.918 0.946", "H 2.632 1.537 1.978", "H 1.755 0.030 3.649", "H 3.407 -0.748 2.070", "H -0.523 1.518 0.832", "H -3.193 1.481 1.374", "H -2.938 -0.928 1.450", "H -3.030 0.215 -0.660", "H 0.462 -0.892 -1.595", "H -0.695 0.540 -2.907", "H 0.175 1.742 -2.444", "H -1.442 -2.224 -1.842", "H -1.335 -2.707 -0.383", "H 0.919 2.762 -0.320", "H 1.092 3.378 1.105"], "saddle 1": ["N 0.777 -1.412 -0.608", "Si -0.069 -0.706 0.862", "N -0.833 -2.139 1.470", "Si 1.622 0.240 2.182", "N -1.345 0.350 0.458", "Si -1.419 2.062 0.173", "F 1.204 1.202 -0.728", "F -0.930 -1.699 -2.570", "O 0.121 0.713 -3.146", "O -2.509 -2.935 -0.840", "O 2.513 3.335 -0.170", "H 1.417 -0.679 -0.949", "H 1.311 -2.267 -0.414", "H -0.237 -2.950 1.646", "H -1.454 -2.016 2.272", "H 1.468 1.703 2.363", "H 1.592 -0.387 3.534", "H 2.955 -0.044 1.590", "H -2.247 -0.123 0.365", "H -2.785 2.479 0.596", "H -1.278 2.469 -1.244", "H -0.440 2.791 1.006", "H 0.091 -1.612 -1.406", "H -0.314 -0.160 -2.992", "H 0.501 0.955 -2.267", "H -1.972 -2.487 -1.544", "H -2.013 -2.739 -0.015", "H 2.284 3.550 0.746", "H 1.991 2.503 -0.371"], "intermediate 1": ["N 0.993 -0.125 1.077", "Si 0.207 1.230 -0.202", "N 1.174 0.509 -1.469", "Si 1.042 3.047 1.047", "N -1.376 0.620 0.177", "Si -2.864 1.176 -0.486", "F 0.301 -2.782 0.359", "F -0.489 2.371 -1.332", "O -0.249 -1.924 -2.106", "O 2.842 -2.937 -0.277", "O -1.804 -2.120 1.750", "H 0.636 0.003 2.028", "H 2.013 -0.059 1.145", "H 2.040 0.027 -1.233", "H -2.586 -2.371 1.238", "H 1.958 3.896 0.228", "H -0.064 3.945 1.495", "H 1.805 2.677 2.277", "H -1.466 -0.195 0.787", "H -3.947 0.369 0.142", "H -3.148 2.606 -0.195", "H -2.987 0.997 -1.959", "H 1.318 1.075 -2.303", "H -0.107 -2.323 -1.213", "H 0.187 -1.044 -2.008", "H 0.771 -1.104 0.807", "H 2.952 -2.242 -0.943", "H -1.030 -2.426 1.204", "H 1.879 -2.898 -0.037"], "saddle 2": ["N 1.023 -0.391 1.473", "Si -0.146 0.573 0.109", "N 0.794 -0.242 -1.204", "Si -1.882 0.670 1.712", "N 0.797 2.066 0.333", "Si 0.417 3.602 -0.320", "F -1.200 -1.375 -0.022", "F -1.240 1.327 -1.028", "O -2.839 -1.477 -2.047", "O 0.324 -3.535 0.159", "O 2.638 -2.117 -0.653", "H 0.977 0.016 2.411", "H 2.010 -0.404 1.200", "H 1.209 0.478 -1.799", "H 0.181 -0.789 -1.810", "H -1.743 -0.303 2.845", "H -1.995 2.003 2.398", "H -3.247 0.431 1.153", "H 1.605 2.045 0.951", "H 0.478 3.667 -1.808", "H -0.935 4.102 0.058", "H 1.411 4.584 0.197", "H 1.975 -1.369 -0.886", "H -2.218 -1.448 -1.270", "H -3.044 -2.416 -2.164", "H 0.731 -1.368 1.557", "H -0.285 -2.759 0.079", "H 3.013 -2.399 -1.500", "H 1.190 -3.170 -0.124"], "intermediate 2": ["N 0.570 0.037 1.315", "Si 0.713 0.054 -0.522", "N -0.893 1.267 -0.686", "Si 2.796 -1.161 -0.692", "N -0.425 -1.393 -0.684", "Si -1.003 -1.977 -2.196", "F 1.600 1.591 -0.384", "F 0.758 0.253 -2.273", "O 0.679 3.387 1.574", "O -2.700 -0.875 1.008", "O -1.395 1.429 2.391", "H 0.466 -0.913 1.678", "H -1.345 1.301 3.350", "H -1.745 0.865 -0.291", "H -0.756 2.174 -0.236", "H 3.862 -0.508 -1.531", "H 3.514 -1.436 0.604", "H 2.683 -2.533 -1.302", "H -0.143 -2.159 -0.067", "H 0.032 -2.418 -3.176", "H -1.841 -0.951 -2.870", "H -1.868 -3.168 -1.951", "H -1.082 1.455 -1.672", "H 1.093 2.796 0.912", "H -0.060 2.853 1.931", "H 1.417 0.405 1.751", "H -2.392 -0.155 1.591", "H -0.615 0.863 1.997", "H -1.919 -1.083 0.429"], "saddle 3": ["N 1.696 -0.006 -0.197", "Si 0.515 -0.908 0.881", "N 0.630 0.536 2.248", "Si 0.361 -2.805 -0.590", "N -0.952 0.069 0.081", "Si -2.600 -0.357 0.531", "F 1.777 -1.700 1.783", "F -0.656 -1.620 1.981", "O 0.151 2.893 -2.133", "O 0.983 0.260 -2.771", "O -0.498 2.521 0.470", "H 2.630 -0.415 -0.140", "H -1.322 2.976 0.696", "H 1.593 0.660 2.567", "H 0.066 0.322 3.074", "H 0.003 -4.099 0.084", "H 1.643 -3.124 -1.306", "H -0.644 -2.697 -1.702", "H -0.788 1.275 0.265", "H -2.902 -1.796 0.354", "H -2.868 0.071 1.921", "H -3.515 0.403 -0.365", "H 0.302 1.442 1.869", "H -0.095 2.789 -1.172", "H 0.441 1.996 -2.409", "H 1.293 0.099 -1.805", "H -0.850 -0.005 -0.936", "H 1.815 0.986 0.023", "H 1.790 0.233 -3.305"], "intermediate 3": ["N 1.698 -0.018 0.434", "Si 0.225 -0.937 1.025", "N -0.227 0.534 2.245", "Si 0.643 -2.820 -0.405", "N -0.877 0.026 -0.344", "Si -2.593 -0.425 -0.513", "F 1.040 -1.696 2.348", "F -1.280 -1.653 1.561", "O 0.777 3.033 -1.771", "O 1.675 0.366 -2.225", "O -0.606 2.619 0.449", "H 2.557 -0.499 0.708", "H -1.441 3.109 0.450", "H 0.533 0.696 2.910", "H -1.062 0.326 2.797", "H 0.042 -2.738 -1.778", "H 0.137 -4.125 0.134", "H 2.100 -3.073 -0.664", "H -0.821 1.073 -0.127", "H -2.731 -1.870 -0.782", "H -3.324 -0.003 0.697", "H -3.130 0.324 -1.678", "H -0.399 1.435 1.728", "H 0.238 2.900 -0.928", "H 1.110 2.138 -1.994", "H 1.759 0.181 -1.220", "H -0.399 -0.074 -1.246", "H 1.795 0.939 0.781", "H 2.561 0.234 -2.590"], "saddle 4": ["N 1.734 -0.069 0.431", "Si 0.229 -0.916 1.069", "N -0.222 0.575 2.112", "Si 0.626 -2.847 -0.332", "N -0.876 -0.023 -0.456", "Si -2.602 -0.452 -0.573", "F 1.022 -1.700 2.399", "F -1.306 -1.640 1.543", "O 0.582 3.017 -1.777", "O 1.682 0.466 -2.188", "O -0.454 2.665 0.730", "H 2.564 -0.645 0.583", "H -1.326 3.053 0.892", "H 0.503 0.743 2.812", "H -1.081 0.416 2.642", "H 0.015 -2.802 -1.705", "H 0.119 -4.141 0.236", "H 2.077 -3.127 -0.608", "H -0.783 0.997 -0.310", "H -2.748 -1.906 -0.777", "H -3.303 0.034 0.631", "H -3.163 0.246 -1.759", "H -0.362 1.707 1.425", "H 0.198 2.908 -0.869", "H 0.991 2.144 -1.974", "H 1.753 0.241 -1.185", "H -0.394 -0.209 -1.341", "H 1.937 0.830 0.877", "H 2.588 0.436 -2.526"], "intermediate 4": ["N 1.700 -0.594 -0.082", "Si 0.077 -1.173 0.572", "N -0.166 0.373 1.550", "Si 0.985 -2.496 2.385", "N -0.850 -0.244 -1.022", "Si -2.633 -0.164 -1.006", "F 0.142 -2.531 -0.528", "F -1.564 -1.667 0.975", "O 0.263 3.060 -2.130", "O 1.894 0.821 -2.363", "O -0.736 2.756 0.445", "H 2.306 -1.388 -0.297", "H -1.693 2.878 0.530", "H 0.675 0.619 2.076", "H -0.897 0.248 2.253", "H 0.016 -2.992 3.426", "H 2.003 -1.754 3.212", "H 1.729 -3.749 2.001", "H -0.457 0.698 -1.092", "H -3.188 -1.514 -1.225", "H -3.108 0.463 0.240", "H -3.049 0.699 -2.144", "H -0.542 1.832 0.855", "H -0.110 2.972 -1.222", "H 0.863 2.283 -2.224", "H 1.819 0.286 -1.487", "H -0.525 -0.735 -1.861", "H 2.214 -0.034 0.601", "H 2.833 1.046 -2.440"], "saddle 5": ["N 1.847 -0.230 0.563", "Si 0.366 -1.057 1.238", "N -0.184 0.476 2.026", "Si 0.602 -2.911 -0.268", "N -0.954 -0.065 -0.794", "Si -2.672 -0.309 -0.655", "F 1.078 -1.823 2.585", "F -1.218 -1.734 1.569", "O 0.686 3.151 -1.661", "O 1.832 0.632 -2.001", "O -0.691 2.790 0.733", "H 2.640 -0.871 0.498", "H -1.653 2.878 0.668", "H 0.553 0.860 2.621", "H -0.991 0.329 2.631", "H -0.358 -2.932 -1.418", "H 0.389 -4.235 0.405", "H 1.949 -3.050 -0.920", "H -0.658 0.908 -0.717", "H -2.971 -1.755 -0.750", "H -3.140 0.253 0.632", "H -3.445 0.371 -1.736", "H -0.531 1.891 1.193", "H 0.189 3.039 -0.819", "H 1.106 2.273 -1.814", "H 1.818 0.297 -1.036", "H -0.531 -0.450 -1.639", "H 2.171 0.581 1.096", "H 2.771 0.693 -2.231"], "the products' complex": ["N 0.354 -0.786 -1.884", "Si 1.287 -0.253 -0.502", "N -0.336 0.849 0.023", "Si 2.599 1.702 -0.660", "N -2.399 -1.041 1.186", "Si -2.517 -2.626 0.516", "F 2.659 -1.171 -1.034", "F -0.251 -0.495 2.958", "O 0.210 2.017 2.787", "O 0.459 1.344 -3.760", "O 1.267 -1.048 0.956", "H 0.717 -1.590 -2.393", "H 0.641 -0.805 1.696", "H -1.150 0.249 0.259", "H -0.627 1.480 -0.728", "H 3.398 1.752 -1.919", "H 1.832 2.982 -0.595", "H 3.588 1.759 0.458", "H -3.267 -0.540 1.375", "H -1.145 -3.117 0.246", "H -3.194 -3.640 1.378", "H -3.283 -2.557 -0.756", "H -0.160 1.430 0.855", "H 0.049 1.034 2.925", "H 1.169 2.129 2.868", "H -0.660 -0.853 -1.817", "H 0.433 0.596 -3.104", "H 0.053 2.089 -3.291", "H -1.727 -0.891 1.956"], "saddle 6": ["N 0.769 1.514 -0.826", "Si 0.949 0.780 0.883", "N 2.516 0.208 1.283", "Si -0.923 0.950 2.312", "N 0.401 -0.909 0.137", "Si 0.505 -2.363 1.125", "F 1.363 2.388 1.450", "F 1.541 -0.443 -2.447", "O -2.081 1.924 -1.320", "O -1.932 -0.621 -0.786", "O -0.832 -1.255 -3.220", "H 1.302 2.383 -0.910", "H 1.104 0.832 -1.565", "H 3.211 0.813 1.710", "H 2.900 -0.687 0.998", "H -0.474 1.196 3.714", "H -1.832 -0.229 2.354", "H -1.758 2.124 1.927", "H -0.756 -0.785 -0.261", "H -0.521 -3.340 0.687", "H 1.848 -2.980 0.996", "H 0.264 -2.009 2.542", "H 0.915 -1.046 -0.755", "H -0.220 1.749 -1.052", "H -2.282 1.998 -2.264", "H -2.592 -1.062 -0.233", "H -2.128 0.934 -1.116", "H -1.342 -1.104 -2.387", "H 0.087 -0.961 -2.977"], "intermediate 5": ["N 0.574 1.404 -0.962", "Si 1.125 0.761 0.673", "N 2.693 0.077 0.743", "Si -0.401 0.954 2.456", "N 0.379 -1.020 0.079", "Si 0.764 -2.460 1.060", "F 1.705 2.333 1.109", "F 1.057 -0.790 -2.525", "O -2.046 1.352 -1.312", "O -2.542 -0.831 -0.063", "O -1.370 -0.209 -3.425", "H 0.975 2.324 -1.162", "H 0.862 0.740 -1.716", "H 3.492 0.658 0.980", "H 2.977 -0.791 0.298", "H 0.344 1.203 3.723", "H -1.283 -0.223 2.685", "H -1.286 2.131 2.231", "H -0.657 -0.934 0.028", "H -0.297 -3.472 0.855", "H 2.071 -2.984 0.611", "H 0.820 -2.066 2.484", "H 0.681 -1.142 -0.925", "H -0.510 1.487 -1.062", "H -2.619 2.130 -1.325", "H -2.913 -0.655 0.813", "H -2.446 0.084 -0.513", "H -1.687 0.402 -2.706", "H -0.458 -0.466 -3.130"], "saddle 7": ["N 0.546 1.407 -0.956", "Si 1.113 0.779 0.651", "N 2.683 0.088 0.757", "Si -0.405 0.948 2.444", "N 0.380 -1.024 0.068", "Si 0.778 -2.452 1.057", "F 1.688 2.351 1.108", "F 1.030 -0.879 -2.534", "O -1.957 1.379 -1.291", "O -2.587 -0.834 -0.076", "O -1.359 -0.247 -3.440", "H 0.925 2.335 -1.158", "H 0.835 0.763 -1.716", "H 3.476 0.680 0.986", "H 2.974 -0.762 0.286", "H 0.337 1.166 3.718", "H -1.301 -0.223 2.657", "H -1.285 2.136 2.250", "H -0.654 -0.942 0.018", "H -0.270 -3.479 0.858", "H 2.090 -2.968 0.613", "H 0.826 -2.056 2.480", "H 0.679 -1.148 -0.938", "H -0.646 1.466 -1.075", "H -2.394 2.238 -1.211", "H -2.933 -0.663 0.812", "H -2.451 0.075 -0.494", "H -1.664 0.383 -2.744", "H -0.453 -0.518 -3.132"], "intermediate 6": ["N -1.045 -2.201 -1.733", "Si -1.392 -1.102 -0.441", "N -2.153 0.459 -0.656", "Si -0.694 -1.614 1.756", "N 0.436 -0.181 -0.853", "Si 1.882 -1.230 -0.894", "F -2.899 -1.880 -0.083", "F 1.008 1.935 0.876", "O 0.515 3.387 -1.249", "O -1.519 2.004 1.684", "O 3.109 1.163 2.200", "H -0.448 -1.976 -2.523", "H -1.757 -2.876 -1.998", "H -1.744 1.138 -1.296", "H -3.164 0.438 -0.786", "H -1.749 -1.226 2.736", "H 0.568 -0.964 2.213", "H -0.494 -3.083 1.929", "H 0.583 0.587 -0.161", "H 3.074 -0.426 -0.538", "H 1.709 -2.322 0.084", "H 2.018 -1.764 -2.265", "H 0.342 0.300 -1.756", "H 0.712 2.853 -0.435", "H -0.365 3.090 -1.524", "H -1.862 1.465 0.931", "H -0.551 2.029 1.487", "H 3.571 0.546 1.615", "H 2.309 1.451 1.680"], "saddle 8": ["N -1.137 -2.465 -1.419", "Si -1.600 -1.352 -0.206", "N -1.948 0.312 -0.558", "Si -0.624 -1.784 1.878", "N 0.929 -0.434 -0.521", "Si 1.376 -0.134 -2.183", "F -3.169 -1.859 0.020", "F 1.129 1.993 1.088", "O 0.836 3.333 -1.121", "O -1.448 2.060 1.679", "O 2.855 0.678 2.515", "H -1.841 -2.937 -1.982", "H -0.206 -2.554 -1.809", "H -1.288 0.844 -1.122", "H -2.892 0.483 -0.907", "H -1.617 -2.360 2.830", "H -0.032 -0.585 2.524", "H 0.467 -2.787 1.724", "H 1.531 -1.131 -0.076", "H 1.511 -1.450 -2.853", "H 0.295 0.647 -2.830", "H 2.654 0.608 -2.343", "H 0.946 0.409 0.077", "H 0.951 2.823 -0.272", "H -0.014 3.032 -1.472", "H -1.747 1.442 0.971", "H -0.468 2.074 1.539", "H 2.369 -0.087 2.854", "H 2.184 1.180 1.975"]}, "run_times": ["search by a learned potential (OrbMol-v2) plus a model of solvation (29 atoms): 683 s on 32 vCPUs (AMD EPYC).", "convergence of saddles, with the descents to their ends, by B3LYP-D4 in C-PCM water, in PySCF, 10 runs (29 atoms): 318 to 1,132 s each on 8 vCPUs (AMD EPYC).", "relaxation of the lowest candidates by B3LYP-D4 in C-PCM water, in PySCF, 9 runs (29 atoms): 97 to 666 s each on 8 vCPUs (AMD EPYC, Intel Xeon).", "vibrations by B3LYP-D4 in C-PCM water, in PySCF, 16 runs (29 atoms): 481 to 1,162 s each on 32 vCPUs (AMD EPYC, Intel Xeon).", "def2-TZVPD single points in PySCF, in four functionals in SMD water, and in ωB97M-V also in C-PCM and a vacuum, 23 runs (2 to 29 atoms): 11 to 1,320 s each on 4 vCPUs (AMD EPYC, Intel Xeon).", "search by a learned potential (OrbMol-v2) plus a model of solvation, 3 runs (12 to 17 atoms): 79 to 333 s each on 16 vCPUs (AMD EPYC, Intel Xeon).", "relaxation of the lowest candidates by B3LYP-D4 in C-PCM water, in PySCF, 5 runs (2 to 17 atoms): 12 to 209 s each on 4 vCPUs (AMD EPYC, Intel Xeon).", "vibrations by B3LYP-D4 in C-PCM water, in PySCF (17 atoms): 169 s on 16 vCPUs (AMD EPYC).", "vibrations by B3LYP-D4 in C-PCM water, in PySCF, 4 runs (2 to 12 atoms): 7 to 199 s each on 4 vCPUs (AMD EPYC, Intel Xeon).", "search by a learned potential (OrbMol-v2) plus a model of solvation, 2 runs (2 to 7 atoms): 11 to 22 s each on 4 vCPUs (AMD EPYC)."]}